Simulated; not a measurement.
{"formula": "C14H24N6O12S2Zn", "space_group": "P-1", "property": "effective masses", "method": {"name": "r²SCAN+rVV10 without spin–orbit coupling or phonons, as the bare bands' conductivity masses, averaged over each edge's carriers at 300 K", "program": "The DFT code and BoltzTraP2 26.3.1"}, "notes": ["A carrier's mass is the harmonic mean over directions.", "The distance to the next band is the least at one k-point, among the states within 0.1 eV of the edge.", "A density-of-states mass gives the effective density of states at 300 K, and can lie under the conductivity mass where a band isn't parabolic.", "Values are capped at 50 mₑ. A heavier mass is only rough, and the interpolation's noise can make it far too light.", "Coordinates of k are in the reciprocal axes of the conventional cell.", "The remaining notes are on the crystal's structure and ground state.", "In a crystal of molecules, the gap in r²SCAN+rVV10 was typically 35 to 45% narrower than by G₀W₀ in our tests."], "structure": {"cell": {"a": 5.14, "b": 8.904, "c": 11.667, "alpha": 99.71, "beta": 92.6, "gamma": 101.51}, "sites": [["N", "2i", 0.2314, 0.8631, 0.4515], ["N", "2i", 0.3262, 0.3928, 0.6424], ["N", "2i", 0.4391, 0.9504, 0.2973], ["H", "2i", 0.0629, 0.4282, 0.3272], ["H", "2i", 0.0771, 0.7735, 0.7094], ["H", "2i", 0.1018, 0.6539, 0.8175], ["H", "2i", 0.0926, 0.8768, 0.5118], ["H", "2i", 0.1208, 0.7815, 0.0821], ["H", "2i", 0.1761, 0.3947, 0.695], ["H", "2i", 0.2196, 0.3805, 0.0376], ["H", "2i", 0.3696, 0.5386, 0.1533], ["H", "2i", 0.393, 0.8627, 0.0389], ["H", "2i", 0.3449, 0.4566, 0.5779], ["H", "2i", 0.443, 0.0167, 0.2335], ["H", "2i", 0.428, 0.5788, 0.9246], ["Zn", "1a", 0, 0, 0], ["C", "2i", 0.018, 0.3278, 0.2561], ["C", "2i", 0.241, 0.1705, 0.8105], ["C", "2i", 0.2649, 0.9704, 0.3783], ["C", "2i", 0.3518, 0.738, 0.4466], ["C", "2i", 0.3773, 0.422, 0.1082], ["C", "2i", 0.4196, 0.1681, 0.7151], ["C", "2i", 0.4509, 0.273, 0.64], ["O", "2i", 0.0834, 0.263, 0.8176], ["O", "2i", 0.1427, 0.0781, 0.3883], ["O", "2i", 0.205, 0.8191, 0.0139], ["O", "2i", 0.2635, 0.0778, 0.8812], ["O", "2i", 0.2772, 0.1285, 0.1347], ["O", "2i", 0.2958, 0.6416, 0.5103], ["S", "2i", 0.3303, 0.2912, 0.2102]], "relaxed_in": "r²SCAN+rVV10", "starting_structure": "a measured one from the Crystallography Open Database"}, "values": {"electron_mass_mₑ": 13, "electron_masses_by_direction_mₑ": {"at 9° from the normal to the bc plane": 8.6, "at 14° from b": 11, "at 15° from the normal to the ab plane": 49}, "electron_density_of_states_mass_mₑ": 8.5, "effective_density_of_conduction_states_at_300_K_per_cm3": 6.2e+20, "conduction_bottom_at": "zone-boundary point k = (0.5, 0, −0.5)", "distance_to_the_next_conduction_band_eV": 0.02, "hole_mass_mₑ": 8.8, "hole_masses_by_direction_mₑ": {"at 5° from a": 4.6, "at 11° from the normal to the ac plane": 8.3, "normal to the ab plane": "over 50"}, "hole_density_of_states_mass_mₑ": 6.8, "effective_density_of_valence_states_at_300_K_per_cm3": 4.5e+20, "valence_top_at": "zone-boundary point k = (0, 0.5, −0.5)", "distance_to_the_next_valence_band_eV": 0.01}, "ground_state": {"method": "r²SCAN+rVV10", "program": "dft", "energy_above_hull_meV_per_atom": 158, "magnetic_order": "none"}, "notes_on_the_results": {"notes": ["Holes, whose edge lies at the zone-boundary point k = (0, 0.5, −0.5): 4.60 mₑ at 5° from a, 8.32 at 11° from the normal to the ac plane and 440 normal to the ab plane, with a harmonic mean of 8.83. Their density-of-states mass, with all bands and valleys, is 6.84 mₑ. At the edge's own wavevector, the next band lies 0.11 eV lower. Among the states within 0.1 eV of the edge, that vertical distance falls to about 0.01 eV.", "The remaining notes are on the crystal's structure and ground state.", "Its volume ends 6% smaller than in the measured structure from which it began. The calculation leaves out thermal and zero-point expansion."], "on_the_method": {"known_error": "We have no test on crystals of molecules or on bands as narrow as its electrons' and holes', whose masses depend strongly on the functional, and whose real carriers often hop as small polarons."}}, "run_times": {"this_property": ["r²SCAN+rVV10 single point with band energies, 4 runs (59 atoms, 20 k-points): from 31 s (bands at 58 k-points) to 83 s (bands at 320 k-points) on 16 vCPUs (Intel Xeon), summing to 3.6 min.", "BoltzTraP2, band interpolation and Boltzmann transport (59 atoms, 4 bands, 289 irreducible k-points): 3 s on 4 vCPUs (AMD EPYC).", "Together these used 58 vCPU-minutes."]}}